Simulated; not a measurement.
{"material": "amorphous Si₈₆Mg₁₄ oxynitride with 17% N", "family": "silicate, aluminate and oxynitride glasses", "design": {"Al": 0, "Mg": 14, "Sr": 0, "La": 0, "Y": 0, "Sc": 0, "Ta": 0, "Ti": 0, "nitrogen": 17}, "nominal_atomic_percent": {"Si": 31.68, "Mg": 5.16, "O": 52.42, "N": 10.74}, "method": "A learned potential (a NEP fitted to r²SCAN) cooled 16 melts of about 400 atoms from 4167 K at 7 K/ps in LAMMPS. Anions were kept from pairing in the melts, and any percentage of N in the name is of the anions. The densities and neighbours are the potential's, at 300 K, over the 16 that stayed amorphous. The mean coordination counts the anions around a cation, which lie within 2.7 Å of Mg and 2.1 Å of Si, or 0.1 Å more for nitrogen. The neighbours are counted in the same way. The rest are means over small cells, which the potential quenched faster. r²SCAN in the DFT code relaxed the atoms without spin, in a cell whose volume the potential had set, and HSE06 was run on the result. A gap lies between a cell's highest filled and lowest empty levels at Γ, so tail and defect states count. The formation energy is from the elements' crystals and O₂ and N₂ molecules, with no correction. The quench is many orders of magnitude faster than any real melt's, and the glass has no hydrogen or pores, so a deposited film may be denser or lighter. This composition may crystallise, unmix or lose nitrogen when it is really melted.", "check_against_measurements": {"summary": "This method's density was compared with 56 measurements on bulk silicate, aluminate and oxynitride glasses, of which 23 were new after the potential's last refit. It was 4% low on average and 11% low at worst, in the only glass with Ta, and a change between two glasses was off by 3.7% (root mean square). Only one glass had Ti, and every one with nitrogen also had Mg, Sr, Sc, Y or La. The number density is the same quantity over the known mean mass, so it has the same errors. No deposited film was compared, and nor was any gap, formation energy or coordination number.", "properties": {"density": {"bar": "met", "least_change_taken_as_resolved": "8%"}, "number density": {"bar": "met", "least_change_taken_as_resolved": "8%"}}}, "density_g_per_cm3": {"mean": 2.468, "standard_error": 0.009}, "atoms_per_nm3": {"mean": 74.16, "standard_error": 0.268}, "mean_coordination": {"mean": 4.062, "standard_error": 0.003}, "formation_energy_ev_per_atom": {"mean": -2.521, "standard_error": 0.017}, "r2scan_gap_ev": {"mean": 3.64, "standard_error": 0.142}, "hse06_gap_ev": {"mean": 4.563, "standard_error": 0.151}, "each_glass_density_g_per_cm3": [2.513, 2.46, 2.457, 2.447, 2.486, 2.508, 2.48, 2.398, 2.433, 2.518, 2.478, 2.424, 2.451, 2.436, 2.511, 2.492], "neighbours": {"Mg": {"O": {"number": 3.697, "distance_angstrom": 2.091}, "N": {"number": 0.733, "distance_angstrom": 2.166}}, "Si": {"O": {"number": 3.085, "distance_angstrom": 1.634}, "N": {"number": 0.918, "distance_angstrom": 1.726}}}, "small_cells": {"asked": 6, "relaxed": 6, "with_hse06": 6, "whose_relaxation_ended_early": 0, "with_crystalline_order": 0}, "run_times": ["a learned potential's quench at 7 K/ps in LAMMPS, 4 melts to a run, 4 runs (396 to 404 atoms): 3,945 to 4,197 s each on 4 vCPUs (AMD EPYC).", "a learned potential's quench of 6 small cells in LAMMPS (79 atoms): 207 s on 4 vCPUs (AMD EPYC).", "r²SCAN relaxation, 6 runs (76 to 84 atoms): 22 to 76 s each on 16 vCPUs (AMD EPYC, Intel Xeon).", "r²SCAN single point, 6 runs (76 to 84 atoms): 6 to 9 s each on 16 vCPUs (AMD EPYC).", "HSE06 single point, 6 runs (76 to 84 atoms): 13 to 40 s each on 16 vCPUs (AMD EPYC, Intel Xeon)."]}